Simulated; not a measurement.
{"formula": "K2CrSb2S6", "space_group": "C2/m", "property": "band gap", "method": {"name": "HSE06, without phonons or spin–orbit coupling", "program": "dft", "known_error": "In our tests HSE06 left no gap in two magnets that are measured to have one of about 1 eV or more."}, "notes": ["The calculation keeps the crystal's symmetry, so it could miss a gap that needs orbitals or charges to order, or atoms to pair.", "The remaining notes are on the crystal's structure and ground state.", "Without a U, r²SCAN+rVV10 can turn an insulating sulfide or selenide with moments into a metal, as r²SCAN did GaV₄S₈ in our tests, though most such metals had no gap in HSE06 either.", "r²SCAN+rVV10 can give a metal moments that are too large, or that the real one lacks, and can choose the wrong order."], "caution": "The crystal's structure or ground state is in some doubt; see the notes after the results.", "values": {"band_gap_eV": 0.0}, "structure": {"cell": {"a": 6.611, "b": 11.145, "c": 7.783, "beta": 107.22}, "sites": [["K", "4g", 0, 0.1769, 0], ["Cr", "2c", 0, 0, 0.5], ["Sb", "4h", 0, 0.3325, 0.5], ["S", "4i", 0.2308, 0, 0.3086], ["S", "8j", 0.2199, 0.1523, 0.6914]], "relaxed_in": "r²SCAN+rVV10", "starting_structure": "a calculated one from the Alexandria database"}, "ground_state": {"method": "r²SCAN+rVV10", "program": "dft", "energy_above_hull_meV_per_atom": 59, "band_gap_eV": 0.0, "band_gap_with_spin_orbit_eV": 0.0, "magnetic_order": "ferromagnetic", "kind_of_order_is_decided_in_this_method": false}, "notes_on_the_results": {"notes": ["It isn't counted as a half-metal in HSE06: the minority spin has a gap of 1.69 eV, but the Fermi level lies at or beyond its lower edge.", "The remaining notes are on the crystal's structure and ground state.", "The magnetic order is undecided, since the lowest states are too close to rank with confidence.", "The ground state's Fermi level lies about 0.4 eV below a gap of about 0.8 eV, with 1 hole between them for every 11 atoms."]}, "run_times": {"this_property": ["HSE06 single point with band energies, 2 runs (11 atoms, 63 k-points, bands at 10 k-points, spin-polarised): 68 to 76 s each on 16 vCPUs (Intel Xeon).", "PBEsol+U single point, 6 runs (11 atoms, 12 k-points, spin-polarised): 8 to 13 s each on 4 vCPUs (Intel Xeon), summing to 65 s.", "PBEsol+U search for the lowest filling of the orbitals (11 atoms, 12 k-points, spin-polarised, light settings): 10 s on 4 vCPUs (Intel Xeon).", "Together these used 43 vCPU-minutes."]}}